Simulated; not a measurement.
{"formula": "Y2TeO6", "space_group": "P2_1/c", "property": "effective masses", "method": {"name": "r²SCAN without spin–orbit coupling or phonons, as the bare bands' conductivity masses, averaged over each edge's carriers at 300 K", "program": "The DFT code and BoltzTraP2 26.3.1", "known_error": "We have no test on bands as narrow as its holes', whose masses depend strongly on the functional, and whose real carriers often hop as small polarons, while in our tests the electrons' masses of 12 semiconductors were 8% off HSE06's."}, "notes": ["A carrier's mass is the harmonic mean over directions.", "The distance to the next band is the least at one k-point, among the states within 0.1 eV of the edge.", "Coordinates of k are in the reciprocal axes of the conventional cell.", "The remaining notes are on the crystal's structure and ground state.", "The gap in r²SCAN is typically 20 to 30% too narrow, by our tests."], "values": {"electron_mass_mₑ": 0.82, "electron_masses_by_direction_mₑ": {"along b": 0.68, "at 4° from the normal to the bc plane": 0.85, "at 4° from c": 0.96}, "electron_density_of_states_mass_mₑ": 0.84, "effective_density_of_conduction_states_at_300_K_per_cm3": 1.9e+19, "conduction_bottom_at": "Γ", "distance_to_the_next_conduction_band_eV": 0.03, "hole_mass_mₑ": 6.4, "hole_masses_by_direction_mₑ": {"at 19° from [101]": 4.5, "along b": 5.2, "at 14° from [10−1]": 19}, "hole_density_of_states_mass_mₑ": 8.6, "effective_density_of_valence_states_at_300_K_per_cm3": 6.3e+20, "valence_top_at": "near k = (0.26, 0, −0.32)", "distance_to_the_next_valence_band_eV": 0.0}, "structure": {"cell": {"a": 5.454, "b": 5.719, "c": 9.255, "beta": 119.73}, "sites": [["Y", "4e", 0.3061, 0.0703, 0.7651], ["Te", "2a", 0, 0, 0], ["O", "4e", 0.0414, 0.1002, 0.2071], ["O", "4e", 0.2566, 0.7402, 0.1083], ["O", "4e", 0.3293, 0.1784, 0.0471]], "relaxed_in": "r²SCAN", "starting_structure": "a calculated one from the Alexandria database"}, "ground_state": {"method": "r²SCAN", "program": "dft", "energy_above_hull_meV_per_atom": 67, "magnetic_order": "none"}, "notes_on_the_results": {"notes": ["The remaining notes are on the crystal's structure and ground state.", "The crystal lies 67 meV per atom above another structure of this formula, a measured one (COD 2213598) in space group P2_12_12_1."]}, "run_times": {"this_property": ["r²SCAN single point with band energies, 5 runs (18 atoms, 36 k-points): from 9 s (bands at 72 k-points) to 24 s (bands at 320 k-points) on 16 vCPUs, summing to 92 s.", "r²SCAN single point with band energies (18 atoms, 36 k-points, bands at 1 k-point): 6 s on 4 vCPUs (AMD EPYC).", "BoltzTraP2, band interpolation and Boltzmann transport (18 atoms, 5 bands, 535 irreducible k-points): 6 s on 4 vCPUs (AMD EPYC).", "Together these used 25 vCPU-minutes."]}}